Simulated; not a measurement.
{"material": "amorphous Si₈₅B₁₅ oxide", "nominal_atomic_percent": {"B": 5.13, "O": 65.81, "Si": 29.06}, "how_its_cells_were_made": "The learned potential PET-MAD-S 1.6 cooled 6 melts of about 100 atoms (starting temperature 4300 to 4500 K) at 120 K/ps, with its pressure corrected to DFT's, to 45% of their starting temperature, and then to 300 K in a few ps. VASP, in r²SCAN+rVV10 without spin, then relaxed each glass's atoms and volume at 0 K. Springs kept the hot anions from pairing. So fast a quench leaves more disorder than a real glass has, and the composition may really crystallise or unmix.", "cell": "Number 5 of 6. One cell's values scatter about the glass's.", "atoms_in_the_cell": {"B": 6, "O": 67, "Si": 29}, "structure": {"method": "A learned potential's quench, last relaxed in r²SCAN+rVV10 by our DFT code.", "cubic_cell_side_angstrom": 11.325, "positions_angstrom": {"B": [[11.18, 1.23, 8.96], [3.68, 3.96, 9.42], [2.95, 8.89, 7.2], [10.29, 6.73, 11.06], [1.36, 0.83, 4.3], [3.22, 5.83, 11.04]], "O": [[4.56, 1.14, 2.8], [2.56, 5.37, 5.88], [10.45, 3.64, 0.61], [5.56, 10.75, 6.57], [0.74, 0.0, 3.41], [3.85, 8.2, 6.43], [7.85, 4.0, 0.77], [5.25, 6.72, 4.71], [2.19, 4.92, 3.37], [6.18, 1.78, 4.77], [1.84, 3.0, 6.69], [0.42, 6.41, 4.46], [0.71, 10.07, 1.06], [5.86, 6.82, 9.37], [9.51, 6.12, 0.67], [6.66, 11.0, 3.36], [6.92, 1.92, 2.05], [10.62, 9.63, 7.75], [2.27, 1.78, 3.88], [6.89, 8.39, 2.83], [1.07, 0.7, 5.63], [9.45, 9.98, 1.02], [9.27, 7.08, 4.12], [1.62, 8.55, 7.17], [4.78, 9.23, 4.17], [1.01, 1.09, 8.26], [5.38, 9.68, 1.33], [3.27, 4.57, 8.27], [3.43, 9.9, 7.99], [7.25, 9.3, 5.23], [6.54, 8.6, 7.65], [5.87, 4.21, 4.43], [11.01, 8.71, 5.34], [8.16, 10.64, 7.33], [4.41, 3.33, 6.27], [3.76, 4.66, 10.58], [8.78, 1.67, 0.1], [4.65, 5.38, 2.48], [5.02, 9.21, 10.2], [3.28, 3.21, 1.79], [8.46, 7.23, 8.75], [2.78, 7.4, 4.18], [2.6, 5.74, 0.92], [7.02, 10.89, 11.09], [2.31, 0.79, 1.45], [8.53, 4.89, 5.25], [9.02, 9.92, 9.75], [10.95, 8.37, 2.68], [10.0, 0.72, 8.51], [3.98, 2.62, 9.48], [9.47, 4.7, 2.81], [10.84, 7.95, 0.02], [5.26, 0.56, 8.78], [6.3, 2.32, 10.73], [7.58, 8.47, 0.24], [10.52, 6.12, 9.85], [3.42, 7.03, 10.4], [10.77, 7.03, 7.38], [11.03, 1.19, 1.34], [7.03, 3.41, 6.71], [11.21, 1.88, 10.16], [5.46, 7.2, 0.63], [3.34, 0.88, 6.95], [7.2, 5.87, 3.1], [9.18, 4.9, 7.79], [6.9, 5.99, 7.08], [4.55, 0.45, 11.15]], "Si": [[9.43, 10.55, 8.32], [1.81, 1.4, 6.89], [6.37, 8.36, 1.32], [5.44, 10.43, 11.23], [10.78, 9.05, 1.22], [5.04, 1.56, 10.05], [0.87, 0.17, 1.79], [9.77, 6.3, 8.43], [5.86, 3.13, 5.59], [6.9, 9.85, 6.71], [10.36, 2.08, 0.19], [3.05, 4.07, 6.74], [7.42, 2.43, 0.59], [0.03, 8.48, 6.92], [6.1, 1.17, 3.25], [7.93, 4.77, 6.73], [6.37, 9.51, 3.89], [3.18, 4.79, 2.11], [8.63, 5.64, 3.83], [5.72, 5.59, 3.66], [9.3, 4.61, 1.2], [6.93, 7.15, 8.21], [1.97, 6.02, 4.51], [10.77, 7.68, 4.13], [8.31, 9.88, 11.18], [3.12, 1.76, 2.47], [4.39, 11.17, 7.6], [4.94, 7.6, 10.44], [4.15, 7.9, 4.87]]}}, "density": {"method": "The volume that VASP's r²SCAN+rVV10 gave after the learned potential's quench.", "known_error": "It was 4% from the measured density (root mean square) in 45 oxide glasses and dense films.", "g_per_cm3": 2.23}, "thermal_conductivity": {"method": "Calculated by the harmonic theory of Allen and Feldman, in r²SCAN+rVV10 without spin, by our plane-wave PAW DFT code. That relaxed the cell's atoms again at its volume, to 0.003 eV/Å, and found its force constants by perturbation theory, at 500 eV and Γ. They were interpolated to 4×4×4 wavevectors, with the long-ranged forces of the Born charges. A mode's diffusivity sums its couplings to the others by the heat flux, and we gave that sum's delta function a Gaussian's standard deviation of 1.6 meV, which is four spacings of the lower half of the modes. The modes have Bose–Einstein statistics, and the structure is frozen at every temperature. Anharmonicity, the long free paths of sound waves, any electrons' heat and a film's interfaces are left out.", "known_error": "It usually reads low, and it failed its check on films. For about 55 bulk oxide glasses at room temperature, it gave a median 0.8 of the measured value, and 0.65 to 1.1 for eight in ten. About a quarter of those were measured as diffusivities, which we multiplied by our own heat capacities. For 19 oxide and nitride films the median was 0.8 too, but that range was 0.5 to 1.6, and it predicted the changes between one laboratory's films no better than assuming none. In–Zn and In–Ga–Zn oxides read 0.45 to 0.75, and no oxide of Hf or Zr could be checked. Other temperatures are nearly unchecked, and the cold values can be much lower still, as Si₃N₄'s was at 100 K.", "at_300_k_w_per_m_k": 0.875, "along_x_y_and_z_at_300_k_w_per_m_k": [0.793, 0.841, 0.99], "by_temperature_w_per_m_k": {"100 K": 0.432, "150 K": 0.598, "200 K": 0.718, "250 K": 0.807, "300 K": 0.875, "400 K": 0.97, "500 K": 1.03, "600 K": 1.07}}, "dielectric_response": {"method": "Perturbation theory in r²SCAN+rVV10 by our DFT code, on a shifted 2×2×2 mesh, with the ions' part from the harmonic modes at Γ. One soft mode can dominate that part in a cell.", "known_error": "These weren't themselves checked against measurements. In 356 oxide cells both constants were a median 2% above those of a method in VASP, whose static constant erred by about 25% against measured oxides. That one was 1.6 to 1.8 times too high for five of nine films with much La or Zr, and only 0.4 to 0.6 of the four highest measured constants, those of Nb₂O₅, SrTa₂O₆, LaLuO₃ and a bismuth borate.", "electronic_dielectric_constant": 2.17, "static_dielectric_constant": 3.79, "mean_born_charges_e": {"B": 2.3, "O": -1.59, "Si": 3.21}}, "run_times": ["r²SCAN+rVV10 relaxation, perturbation theory with a field and Allen–Feldman sums in our DFT code (102 atoms): 389 s on 16 vCPUs (AMD EPYC)."]}